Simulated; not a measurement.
{"formula": "Nb3Sb2Te5", "space_group": "I-43m", "property": "point defect", "of": {"defect": "interstitial H"}, "method": {"name": "HSE06 supercell at one k-point, with the atoms held where r²SCAN left them after a search in PBEsol, and corrected for its size", "program": "VASP 6.6.1, with our DFT code for the band gap and the permittivities, and pydefect 0.10.1 for the correction", "known_error": "Hydrogen's levels were 0.09 eV from measured ones on average in eight semiconductors."}, "notes": ["Only its likeliest places were calculated, so a lower one may have been missed. Only the nearest neighbours are listed, so longer bonds may be left out."], "caution": "Some of these results are doubtful; see the notes after them.", "values": {"host_band_gap_eV": 1.25, "stable_charges": [1, 0], "transition_levels": [{"charges": "+1/0", "above_valence_band_eV": null, "below_conduction_band_eV": null}]}, "structure": {"cell": {"a": 9.892}, "sites": [["Nb", "12e", 0.3429, 0, 0], ["Sb", "8c", 0.1659, 0.1659, 0.1659], ["Te", "8c", 0.3368, 0.3368, 0.3368], ["Te", "12d", 0.25, 0.5, 0]], "relaxed_in": "r²SCAN", "starting_structure": "a calculated one from the Materials Project"}, "ground_state": {"method": "r²SCAN", "program": "our DFT code", "energy_above_hull_meV_per_atom": 6, "magnetic_order": "none"}, "notes_on_the_results": {"notes": ["Charges from +1 to −1 were calculated, in a supercell of 60 atoms whose images lie 9.9 Å apart. There, at one mean-value k-point, away from Γ, VASP relaxed 15 defect structures with PBEsol, and then, with r²SCAN, the best at each charge that the defect held. A relaxation stops, often at its first step in the second functional, once it is predicted to gain under 4 meV more in the first or 8 meV in the second, and that gain is counted. One that runs out of steps may have up to 50 meV left. The size correction (after Kumagai and Oba) uses a static permittivity of 24.", "VASP then ran HSE06 on two of the defect's structures and on the perfect cell, with the atoms held. Those are the states that were stable in r²SCAN or might become so, and the hybrid hasn't tested any other charge. The valence-band top is the perfect cell's highest level, moved by r²SCAN's step from its k-point to the true top, and the gap of 1.2 eV is HSE06's by our DFT code. These values leave out spin–orbit coupling, which narrows the ground state's gap by 0.08 eV.", "A carrier is widely spread in the hybrid. In so small a cell its exchange with itself and the size correction then make its level too deep, so that isn't settled.", "As the Fermi level rises through the gap, the defect's charge goes from +1 to 0. (+1/0) isn't settled, and came out 1.05 eV above the valence-band top and 0.20 eV below the conduction-band bottom. No negative state was found to be stable in the gap.", "Counting from the valence-band top, the study from r²SCAN's energies, in the same gap, has (+1/0) at 1.10 eV.", "At a charge of +1, it has 1 Nb at 1.84 Å and 1 Sb at 1.84 Å. At a charge of 0, with one unpaired electron and 49% of the atoms' spin on one Nb, it has 1 Nb at 1.75 Å.", "At a charge of 0 a carrier has a wide orbital, which in so small a cell gains up to 0.09 eV too much by exchange with itself, so it may be bound that much less.", "The remaining notes are on the crystal's structure and ground state.", "Without spin–orbit coupling, a narrow gap in r²SCAN of a compound of Sb, Te, Hg or Tl can be too wide as well as too narrow."]}, "run_times": {"this_property": ["Our DFT code, HSE06 single point with band energies (20 atoms, 32 k-points, bands at 4 k-points): 3.6 min on 16 vCPUs (AMD EPYC).", "Our DFT code, r²SCAN single point with band energies (20 atoms, 4×4×4 k-mesh, bands at 4 k-points): 28 s on 4 vCPUs (AMD EPYC).", "Our DFT code, r²SCAN DFPT Γ-point phonons, permittivity and Born charges with their ground state (20 atoms, 4×4×4 k-mesh, further k-points of its own for the field's response): 3.5 min on 16 vCPUs (AMD EPYC).", "pydefect, finite-size charge corrections, 16 runs: 2 to 4 s each on 4 vCPUs, summing to 44 s.", "Its runs, timed or not, include those on the perfect crystal, and the semilocal search for the defect's structures."]}}